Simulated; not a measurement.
{"film": "amorphous In–Zn oxide (In:Zn = 1:5)", "defect": "two H in an oxygen vacancy", "series": "Pairs of H in oxygen vacancies in amorphous In–Zn oxide (In:Zn = 1:5), from site to site", "method": "Plane-wave PAW DFT in our DFT code, at the one k-point (¼, ¼, ¼) and at the film's own fixed lattice. r²SCAN found the structures, with the middle of a smooth cutoff at 330 eV in the searches and then at 540 eV. HSE06, DD-PBE0 and HISS are single points at those structures, at 510 eV. DD-PBE0 has 1/ε∞ = 0.253 of exact exchange, by the film's calculated ε∞, and HISS is a double range-separated hybrid. An even number of electrons was relaxed without spin, and then tested for a lower magnetic state in r²SCAN, but in the hybrids only at saddles with a narrow gap. \"HSE06, relaxed\" is no single point, but has each structure converged again in HSE06. At each charge DFT relaxed starting structures about the site, and for a full shell that stayed there a learned potential proposed more. The lowest form at the site was taken, which needn't be the lowest in the cell. Where hops were searched, it then settled, step by step, into any lower minimum that it reaches with its electrons kept, either over less than 0.2 eV or, if that minimum is no hop away, by a way no higher than its lowest hop. Values are for the settled form unless they say otherwise. At charge 0 only forms with both H on metals were searched, and others may lie lower. At +2, which was searched less widely, the pair is H₂, or one H on metal with a hydroxyl near it. A formation energy has the Fermi level at the conduction edge, counts O from ½O₂ and H from ½H₂ at rest, and has Kumagai and Oba's correction for a charge's images. A level (q/q′) is the Fermi level at which those charges tie. Levels are counted from the same method's conduction edge in the perfect cell, with its atoms at rest, so a negative one is in the gap and a positive one in the band. That edge is at Γ, from a 2×2×2 mesh. Electrons that spread over more than a quarter of the atoms are the band's, and give no value. Atoms' shares and charges, lengths and harmonic wavenumbers are r²SCAN's. A free energy adds the ideal gas and three modes for each atom that comes or goes, and no other change in the film's vibrations or edges. To see whether the glass itself had relaxed, each full shell's form was undone, with any missing O put back in the best of up to 25 holes. A form one hop away wasn't, and may include such a gain. It's the end of one of the lowest few hops, and others may end lower. In, Ga and Zn count as bonded to O within 2.65, 2.35 and 2.5 Å, and to H within 2.45, 2.2 and 2.25. A bond to O is broken or made if it passes that by 0.15 Å on both sides. Coordinates are in Å from the O, the vacant site, the H or the middle of two H.", "film's_making": "The film is modelled by 6 cubic, periodic and stoichiometric cells of 150 atoms, with no surface and no hydrogen of their own. A learned potential cooled each from a melt, at 30 K/ps from 1,900 to 700 K, at no pressure. Most compositions were cooled more slowly, but those like this one then tend to crystallise. 2 more of this film's cells were dropped for beginning to crystallise. r²SCAN relaxed the cells to zero pressure, though a cube keeps a shear stress of about 1 GPa, and aged them: it put a vacancy (neutral, and +2) or a proton at each O, or a hydride beside each metal atom, relaxed, undid that and relaxed again, and kept any form that was over 0.04 eV lower with no O–O or metal–metal bond. A wider search can still find lower ones. A sputtered or ALD film isn't made so, and its structure may differ.", "known_errors": "At 34 sites r²SCAN's search was repeated with twice the effort and another seed. Of their 60 forms, 49 kept their energy within 0.05 eV. Seven came out lower, by up to 0.4 eV (about 30% of r²SCAN's gap), and four higher, by up to 0.75. Forms in five compositions were relaxed again in cells eight times as large, in r²SCAN at the lower cutoff and with no new search. Some bare vacancies then gave their electrons to the band, and fell by 0.4 to 1.5 eV (30% of r²SCAN's gap or more), so the small cell can hold forms that a film wouldn't. They were all three neutral ones whose filled level lay within 0.3 eV of the conduction edge, three of 13 from there to 0.7, and seven of nine at +1 within 0.6, but none of 13 deeper forms. With electrons kept at the defect, 39 levels moved by 0.05 eV (root mean square; 4% of that gap), and 81 formation energies by 0.06, but 20 others, in which more than five atoms move over 0.5 Å, by 0.18 (15%). At the same structures, 16 r²SCAN levels differed in VASP by 0.04 eV, and 40 formation energies by 0.07 (root mean squares; 3 and 5% of the gap). From each method's conduction edge, 29 levels lay on average 0.57 eV higher in r²SCAN than in the RPA with G₀W₀'s edge, and 0.40 higher in HSE06 (19 and 14% of G₀W₀'s gap). DD-PBE0's and HISS's differed from the RPA's by 2 and 5% of it (root mean squares), though their gaps are 17% wider.", "lab_check": "We found no measured thermodynamic level or formation energy of this defect in an amorphous film, so those and their trends with composition are unchecked. HSE06's gap of amorphous InGaZnO₄ is 21% under measured ones, and DD-PBE0's and HISS's are 8 to 9% over.", "cell": {"atoms": "In12 Zn60 O78", "side_Å": 12.22, "film's_density_g/cm³": 5.92}, "site": "cell 6, site 120 (Zn4), an O that was chosen at random, apart from its cell's others", "that_O_in_the_perfect_film": {"its_metals_(and_how_many_O_each_has)": "Zn at 1.96 Å (4 O), Zn at 1.99 Å (4 O), Zn at 2.01 Å (4 O), Zn at 2.09 Å (4 O)", "Bader_charge_e": -1.29, "electron's_potential_energy_over_the_mean_at_O_eV": 0.04, "atoms_within_3.5_Å_xyz": "O 0.00 0.00 0.00; Zn -0.78 1.77 -0.29; Zn 1.95 0.19 -0.34; Zn 0.17 0.02 2.01; Zn -0.69 -0.28 -1.95; Zn -1.86 -1.54 0.81; O -2.44 -0.74 -0.95; O 2.14 1.71 0.85; O 1.79 -0.06 -2.34; O -0.86 1.70 -2.35; O -1.69 -0.48 2.54; O 1.72 -1.13 2.43; O -0.50 -2.90 1.31; O 2.77 -1.65 -0.32; O -2.58 1.93 0.50; In 1.59 -2.75 0.97; O 0.24 1.69 3.04"}, "cell's_gap_eV": {"r²SCAN": 0.99, "HSE06": 2.12, "DD-PBE0": 2.84, "HISS": 3.03, "HSE06, relaxed": 2.14}, "calculated_static_permittivity_in_the_correction": 12.1, "charges": [{"charge": "+2", "starting_structures": "31, of which 3 went to another place or bonding", "hydrogen_is": "one H on metal and a hydroxyl", "hydrogen": [{"nearest_O_Å": 2.609, "its_metals": "Zn at 1.66 Å (3 O), Zn at 1.69 Å (3 O)", "other_H_Å": 3.752, "Bader_charge_e": -0.42}, {"nearest_O_Å": 0.999, "next_O_Å": 1.71, "between_those_O_Å": 2.68, "nearest_O's_metals": "Zn at 2.01 Å (4 O), Zn at 2.06 Å (4 O), In at 2.17 Å (5 O)", "other_H_Å": 3.752, "Bader_charge_e": 0.62}], "from_the_chosen_site_Å": 1.51, "film's_change": {"furthest_move": "O by 0.86 Å", "move_over_0.5_Å": "3 O and 3 Zn", "bonds_broken": "1 In–O and 3 Zn–O", "bonds_made": "1 In–O and 4 Zn–O"}, "H's_wavenumbers_cm⁻¹": [3031, 1489, 1088, 1035, 981, 661], "formation_energy_eV": {"r²SCAN": 1.63, "HSE06": 1.88, "DD-PBE0": 2.51, "HISS": 2.68, "HSE06, relaxed": 1.91}, "of_which_the_images'_correction_in_r²SCAN_eV": 0.42, "to_add_for_a_free_energy_eV": {"note": "Those two gases can't be in equilibrium together. In H₂, water sets a far lower potential for O, which wasn't calculated."}}, {"charge": "+1", "starting_structures": "2, of which 1 gave electrons to the conduction band", "hydrogen_is": "two H on metals", "hydrogen": [{"nearest_O_Å": 2.351, "its_metals": "Zn at 1.71 Å (3 O), Zn at 1.72 Å (4 O)", "other_H_Å": 2.889, "Bader_charge_e": -0.26}, {"nearest_O_Å": 2.709, "its_metals": "Zn at 1.65 Å (3 O), Zn at 1.68 Å (3 O)", "other_H_Å": 2.889, "Bader_charge_e": -0.42}], "from_the_chosen_site_Å": 1.42, "film's_change": {"furthest_move": "O by 1.19 Å", "move_over_0.5_Å": "3 O, 8 Zn and 1 In", "bonds_broken": "1 In–O and 6 Zn–O", "bonds_made": "1 In–O and 7 Zn–O"}, "formation_energy_eV": {"r²SCAN": 4.38, "HSE06": 4.96, "DD-PBE0": 5.29, "HISS": 5.57}, "of_which_the_images'_correction_in_r²SCAN_eV": 0.11}, {"charge": "0", "starting_structures": "39", "hydrogen_is": "two H on metals", "hydrogen": [{"nearest_O_Å": 2.492, "its_metals": "Zn at 1.63 Å (3 O), Zn at 1.68 Å (4 O)", "other_H_Å": 2.929, "Bader_charge_e": -0.42}, {"nearest_O_Å": 2.726, "its_metals": "Zn at 1.66 Å (3 O), Zn at 1.67 Å (3 O)", "other_H_Å": 2.929, "Bader_charge_e": -0.42}], "from_the_chosen_site_Å": 1.42, "film's_change": {"furthest_move": "O by 1.30 Å", "move_over_0.5_Å": "3 O, 9 Zn and 1 In", "bonds_broken": "1 In–O and 7 Zn–O", "bonds_made": "1 In–O and 7 Zn–O"}, "atoms_within_3.5_Å_xyz": "H -1.02 -1.00 -0.30; H 1.02 1.00 0.30; Zn -0.86 -1.11 1.32; O -0.99 1.16 -1.54; Zn -0.11 2.18 -0.03; Zn 1.28 0.90 1.94; Zn -1.94 -0.69 -1.67; Zn 0.78 1.06 -2.36; O -0.53 0.30 2.68; O 0.72 -2.23 1.44; O -1.80 2.72 0.74", "H's_wavenumbers_cm⁻¹": [1776, 1499, 1147, 712, 609, 559], "formation_energy_eV": {"r²SCAN": 3.42, "HSE06": 3.32, "DD-PBE0": 3.31, "HISS": 3.27, "HSE06, relaxed": 3.33}, "to_add_for_a_free_energy_eV": {"note": "Those two gases can't be in equilibrium together. In H₂, water sets a far lower potential for O, which wasn't calculated."}}], "level_(+2/0)_from_the_conduction_edge_eV": {"r²SCAN": 0.89, "HSE06": 0.72, "DD-PBE0": 0.4, "HISS": 0.29, "HSE06, relaxed": 0.71}, "stable_charge_at_the_conduction_edge,_before_any_hop": {"r²SCAN": "+2", "HSE06": "+2", "DD-PBE0": "+2", "HISS": "+2", "HSE06, relaxed": "+2"}, "those_methods_agree_on_it": true, "formation_energy_of_this_site's_vacancy_with_no_H,_before_any_settling_elsewhere,_by_charge_eV": {"+2": {"r²SCAN": 2.62, "HSE06": 2.78, "DD-PBE0": 3.42, "HISS": 3.78, "HSE06, relaxed": 2.78}, "0": {"r²SCAN": 3.54, "HSE06": 3.37, "DD-PBE0": 3.39, "HISS": 3.81, "HSE06, relaxed": 3.36}}, "energy_of_filling_it_from_H₂,_for_each_H,_with_electrons_at_the_conduction_edge_eV": {"from charge 0 to 0": {"r²SCAN": -0.06, "HSE06": -0.03, "DD-PBE0": -0.04, "HISS": -0.27, "HSE06, relaxed": -0.01}, "from charge +2 to 0": {"r²SCAN": 0.4, "HSE06": 0.27, "DD-PBE0": -0.06, "HISS": -0.25, "HSE06, relaxed": 0.27}}, "notes": ["At charge +1, in relaxed HSE06, the electrons lie in the conduction band, so there is no value.", "At charge +1, the program warns of gap_may_close in relaxed HSE06.", "At charge +1, relaxing in HSE06 led to another structure, with a move of 1.7 Å, so that has no value."], "note_on_the_runs": "A run of rough relaxations has up to four, with the time of all and the steps of the longest.", "run_times": ["rough r²SCAN relaxations of a search, in our DFT code, 27 runs (150 to 151 atoms): 28 to 444 s each on 8 vCPUs (AMD EPYC).", "relaxations with a learned potential, and not DFT, 2 runs (151 atoms): 6 to 7 s each on one shared H100.", "rough r²SCAN relaxations of a search, in our DFT code, 9 runs (150 to 151 atoms): 80 to 660 s each on 4 vCPUs (AMD EPYC, Intel Xeon).", "r²SCAN relaxation and single point, in our DFT code, 4 runs (150 to 151 atoms): 115 to 232 s each on 8 vCPUs (AMD EPYC, Intel Xeon).", "single points in HSE06, DD-PBE0, HISS, with the search for lower states, in our DFT code, 2 runs (151 atoms): 39 to 40 s each on one H100.", "HSE06 relaxation and single point, in our DFT code, 2 runs (151 atoms): 21 s each on one H100.", "r²SCAN force constants by finite differences, in our DFT code, 3 runs (150 to 151 atoms): 145 to 318 s each on 8 vCPUs (AMD EPYC).", "single points in HSE06, DD-PBE0, HISS, with the search for lower states, in our DFT code, 2 runs (150 to 151 atoms): 672 to 4,613 s each on 16 vCPUs (AMD EPYC, Intel Xeon).", "HSE06 relaxation and single point, in our DFT code, 2 runs (150 to 151 atoms): 268 to 7,166 s each on 16 vCPUs (AMD EPYC, Intel Xeon).", "the molecule O₂ in each method, in our DFT code (2 atoms): 44 s on one H200.", "the molecule H₂ in each method, in our DFT code (2 atoms): 64 s on one H200.", "single points in r²SCAN, HSE06, DD-PBE0, HISS, with the search for lower states, in our DFT code (150 atoms): 3,629 s on 16 vCPUs (AMD EPYC).", "single points in HSE06, with the search for lower states, in our DFT code (150 atoms): 1,256 s on 16 vCPUs (AMD EPYC)."]}